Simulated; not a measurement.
{"formula": "Rb3Sr2UTe6", "space_group": "C2/m", "property": "Bader charges", "method": {"name": "r²SCAN+rVV10, with Bader's analysis of the density", "program": "our DFT code", "known_error": "In our tests on over 100 crystals, our DFT code's and VASP's mean charges of an element differed by 0.01 e in the median, and by about 0.3 e at most, in perchlorates, where our DFT code's match a calculation with all the electrons."}, "notes": ["A Bader charge is not an oxidation state: in a salt it's usually smaller, and in an alloy it also counts how the atoms share the space.", "Our own script averages the atoms' charges, and gives any maximum of the density on a bond between two like atoms of a non-metal or metalloid to those atoms.", "The values leave out spin–orbit coupling.", "The remaining notes are on the crystal's structure and ground state.", "A partly filled 5f shell has several states in r²SCAN, and a calculation can end in one that is up to 0.1 eV per atom above the lowest, with another gap and another ranking of the magnetic orders.", "The ground state's moments on uranium are the spins alone, without the orbital moments that spin–orbit coupling brings. The real moments on uranium, and their order, may be quite different, or they may vanish.", "With moments on an open 5f shell, the gap in r²SCAN+rVV10 was typically one to two thirds of HSE06's in our tests, both without spin–orbit coupling, which may narrow them.", "r²SCAN+rVV10 can choose the wrong magnetic order, or give one to a crystal that really has none."], "structure": {"cell": {"a": 8.129, "b": 14.054, "c": 8.801, "beta": 107.92}, "sites": [["Rb", "2a", 0, 0, 0], ["Rb", "4g", 0, 0.3245, 0], ["Sr", "4h", 0, 0.1655, 0.5], ["U", "2d", 0, 0.5, 0.5], ["Te", "4i", 0.2668, 0, 0.7098], ["Te", "8j", 0.2214, 0.347, 0.7063]], "relaxed_in": "r²SCAN+rVV10", "starting_structure": "a calculated one from the Alexandria database"}, "values": {"mean_charges_e": {"Rb": 0.78, "Sr": 1.48, "U": 1.82, "Te": -1.19}, "mean_basin_volumes_Å3": {"Rb": 30.5, "Sr": 20.8, "U": 22.2, "Te": 53.8}}, "ground_state": {"method": "r²SCAN+rVV10", "program": "our DFT code", "energy_above_hull_meV_per_atom": 0, "magnetic_order": "antiferromagnetic"}, "run_times": {"this_property": ["Our DFT code, r²SCAN+rVV10 single point with Bader charges (24 atoms, 48 k-points, spin-polarised): 3.2 min on 16 vCPUs (Intel Xeon)."]}}